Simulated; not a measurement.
{"formula": "Rh6B3As", "space_group": "P2_1/m", "property": "electric field gradients and quadrupole couplings", "method": {"name": "r²SCAN", "program": "dft", "known_error": "In our tests on 74 crystals, 83 quadrupole couplings of various elements lay typically 10% from the measured ones, and within 25% four times in five, though small ones can be far off."}, "notes": ["The gradients are for atoms at rest. Vzz is the tensor's principal value of largest size. A coupling is the size of eQVzz/h, for the isotope's tabulated quadrupole moment Q (Stone, IAEA, INDC(NDS)-0833, 2021). A site's number counts its element's sites in the structure's order."], "caution": "Some of these results are doubtful; see the notes after them.", "structure": {"cell": {"a": 8.673, "b": 3.289, "c": 9.072, "beta": 108.83}, "sites": [["Rh", "2e", 0.0538, 0.25, 0.3976], ["Rh", "2e", 0.105, 0.25, 0.9494], ["Rh", "2e", 0.2704, 0.25, 0.7028], ["Rh", "2e", 0.4448, 0.25, 0.1418], ["Rh", "2e", 0.5948, 0.25, 0.4568], ["Rh", "2e", 0.7828, 0.25, 0.7539], ["B", "2e", 0.0661, 0.25, 0.1691], ["B", "2e", 0.5197, 0.25, 0.6789], ["B", "2e", 0.8368, 0.25, 0.4619], ["As", "2e", 0.7009, 0.25, 0.0801]], "relaxed_in": "r²SCAN", "starting_structure": "a calculated one from the Alexandria database"}, "values": {"sites": {"Rh1": {"Vzz_1e21_V_per_m2": -3.76, "asymmetry": 0.87}, "Rh2": {"Vzz_1e21_V_per_m2": 3.03, "asymmetry": 0.95}, "Rh3": {"Vzz_1e21_V_per_m2": 3.52, "asymmetry": 0.92}, "Rh4": {"Vzz_1e21_V_per_m2": -4.45, "asymmetry": 0.91}, "Rh5": {"Vzz_1e21_V_per_m2": -12.8, "asymmetry": 0.32}, "Rh6": {"Vzz_1e21_V_per_m2": 3.23, "asymmetry": 0.99}, "B1": {"Vzz_1e21_V_per_m2": 0.7, "asymmetry": 0.14, "isotope": "11B", "quadrupole_coupling_size_MHz": 0.688, "highest_NQR_line_MHz": 0.345}, "B2": {"Vzz_1e21_V_per_m2": 0.32, "asymmetry": 0.03, "isotope": "11B", "quadrupole_coupling_size_MHz": 0.31, "highest_NQR_line_MHz": 0.155}, "B3": {"Vzz_1e21_V_per_m2": 0.68, "asymmetry": 0.2, "isotope": "11B", "quadrupole_coupling_size_MHz": 0.671, "highest_NQR_line_MHz": 0.338}, "As": {"Vzz_1e21_V_per_m2": 5.62, "asymmetry": 0.71, "Vzz_axis": "at 69° to its shortest bond (to Rh)", "isotope": "75As", "quadrupole_coupling_size_MHz": 42.3, "highest_NQR_line_MHz": 22.8}}}, "ground_state": {"method": "r²SCAN", "program": "dft", "energy_above_hull_meV_per_atom": 73, "magnetic_order": "none"}, "notes_on_the_results": {"notes": ["By Löwdin's projections, As's p orbital along the axis of Vzz holds 1.09 electrons, and the two across it 1.14 each on average. These counts move charge from anions to cations, so they compare only between sites with like neighbours, and to about 0.03 electron. In our tests an imbalance of under 0.2 electron followed the gradient poorly.", "At Rh1, Rh2, Rh3, Rh4, Rh5, Rh6, B1, B2 and B3, a coarser mesh of k-points may change the gradient by up to a quarter, or by 0.04 × 10²¹ V/m² where it is small.", "Where the asymmetry is near 1, Vzz's sign and axis say little."]}, "run_times": {"this_property": ["r²SCAN single point with electric field gradients, 2 runs (20 atoms): 39 s (390 k-points) and 68 s (770 k-points) on 16 vCPUs (Intel Xeon).", "r²SCAN single point (20 atoms, 390 k-points): 79 s on 16 vCPUs (Intel Xeon).", "Together these used 50 vCPU-minutes."]}}